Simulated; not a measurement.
{"formula": "Ti6IrSe2", "space_group": "P-62m", "property": "Mössbauer parameters", "of": {"nucleus": "193Ir"}, "method": {"name": "r²SCAN", "program": "dft", "known_error": "These runs use's own PAW data, which differ from the ground state's."}, "notes": ["Spin–orbit coupling is left out, which can move the gradients at and beside Ir. In our tests it moved some heavy elements' by next to nothing, and Bi's in Bi₂Se₃ by over half."], "structure": {"cell": {"a": 7.003, "c": 3.425}, "sites": [["Ti", "3f", 0.4152, 0, 0], ["Ti", "3g", 0.74, 0, 0.5], ["Ir", "1a", 0, 0, 0], ["Se", "2d", "1/3", "2/3", 0.5]], "relaxed_in": "r²SCAN", "starting_structure": "a guess, made by putting other elements into a known structure and scaling its cell"}, "values": {"sites": {"Ir": {"isomer_shift_mm_per_s": 2.96, "quadrupole_splitting_mm_per_s": 5.67, "Vzz_1e21_V_per_m2": 36.8, "asymmetry": 0, "Vzz_axis": "along c"}}}, "ground_state": {"method": "r²SCAN", "program": "dft", "energy_above_hull_meV_per_atom": 62, "magnetic_order": "none"}, "notes_on_the_results": {"notes": ["The parameters are for atoms at rest. Velocities are for the γ ray of 73 keV. The splitting has the sign of eQVzz, for the ground level's tabulated quadrupole moment Q of +751 mb (Stone, IAEA, INDC(NDS)-0833, 2021).", "By Löwdin's projections in the DFT code, Ir's d orbitals hold 7.92 electrons, and dxy + dx²−y² − (dxz + dyz)/2 − dz² is +0.03, with z along the axis of Vzz. These counts move charge from anions to cations, so they compare only between sites with like neighbours, and to about 0.03 electron. A positive imbalance makes Vzz more positive, but uneven p orbitals, which aren't counted, often outweigh it.", "The isomer shift is against Ir metal, from the density at the nucleus by a straight line that is fitted to the measured shifts of 7 sites. So few sites make the known error itself unsure, and five of them are complex ions, which we calculated in salts of our own choice."]}, "run_times": {"this_property": ["r²SCAN single point with electric field gradients (9 atoms, 3,456 k-points): 1.8 min on 4 vCPUs (Intel Xeon).", "r²SCAN single point with electric field gradients on a coarser k-mesh as a check (9 atoms, 1,539 k-points): 89 s on 4 vCPUs (Intel Xeon).", "r²SCAN single point (9 atoms, 735 k-points): 32 s on 4 vCPUs (AMD EPYC).", "Together these used 15 vCPU-minutes."]}}